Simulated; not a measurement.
{"formula": "Mo3B2", "space_group": "Immm", "property": "Bader charges", "method": {"name": "r²SCAN, with Bader's analysis of the density", "program": "our DFT code", "known_error": "In our tests on over 100 crystals, our DFT code's and VASP's mean charges of an element differed by 0.01 e in the median, and by about 0.3 e at most, in perchlorates, where our DFT code's match a calculation with all the electrons."}, "notes": ["Sites are numbered by element in the order of the structure's list, and are given only where an element's atoms differ by 0.05 e or more.", "A Bader charge is not an oxidation state: in a salt it's usually smaller, and in an alloy it also counts how the atoms share the space.", "Our own script averages the atoms' charges, and gives any maximum of the density on a bond between two like atoms of a non-metal or metalloid to those atoms.", "Electrons between the atoms, as in an electride, count as an atom's unless the density has a maximum there."], "caution": "The crystal's structure or ground state is in some doubt; see the notes after the results.", "structure": {"cell": {"a": 3.125, "b": 4.932, "c": 7.509}, "sites": [["Mo", "2a", 0, 0, 0], ["Mo", "4j", 0.5, 0, 0.2997], ["B", "4h", 0, 0.1773, 0.5]], "relaxed_in": "r²SCAN", "starting_structure": "a calculated one from the Alexandria database"}, "values": {"mean_charges_e": {"Mo": 0.57, "B": -0.86}, "charges_of_unlike_sites_e": {"Mo1": 0.37, "Mo2": 0.67}, "mean_basin_volumes_Å3": {"Mo": 13.5, "B": 8.7}}, "ground_state": {"method": "r²SCAN", "program": "our DFT code", "energy_above_hull_meV_per_atom": 109, "magnetic_order": "none"}, "notes_on_the_results": {"notes": ["The remaining notes are on the crystal's structure and ground state.", "Another structure of this formula, one from the Materials Project in space group P4/mbm, lies 87 meV per atom below the crystal."]}, "run_times": {"this_property": ["Our DFT code, r²SCAN single point with Bader charges (5 atoms, 1,536 k-points): 19 s on 4 vCPUs (AMD EPYC)."]}}